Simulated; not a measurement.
{"formula": "CsVMoO6", "space_group": "P3", "property": "spin–orbit splittings at the band edges", "method": {"name": "r²SCAN with spin–orbit coupling", "program": "dft", "known_error": "In our tests on 11 semiconductors with no atom heavier than tellurium, r²SCAN's split-off energies were typically 5% under the measured ones (in Carrier and Wei, arXiv:cond-mat/0403409), while its gaps are usually too narrow, and its spin splittings have had only one test against measurement (Sakano et al., arXiv:1205.3005)."}, "notes": ["The bands, and so the gap, were made self-consistent with spin–orbit coupling, with no atom moved.", "The remaining notes are on the crystal's structure and ground state.", "In a chromate or an alkali metal's vanadate, the gap in r²SCAN can be too wide, as four were by 15 to 23% in our tests."], "values": {"r²SCAN_gap_without_the_coupling_eV": 3.18, "r²SCAN_gap_with_the_coupling_eV": 3.17, "valence_top_at": "Γ", "conduction_bottom_at": "M", "valence_spin_splitting_meV": 0, "valence_spin_splitting_coefficient_α_eV_Å": "under 0.05", "conduction_spin_splitting_meV": 0, "conduction_spin_splitting_coefficient_α_eV_Å": "under 0.05"}, "structure": {"cell": {"a": 5.112, "c": 6.699}, "sites": [["Cs", "1a", 0, 0, 0], ["V", "1b", "1/3", "2/3", 0.4411], ["Mo", "1c", "2/3", "1/3", 0.5375], ["O", "3d", 0.0019, 0.5967, 0.3282], ["O", "3d", 0.0064, 0.3932, 0.6537]], "relaxed_in": "r²SCAN", "starting_structure": "a calculated one from the Alexandria database"}, "ground_state": {"method": "r²SCAN", "program": "dft", "energy_above_hull_meV_per_atom": 48, "magnetic_order": "none"}, "notes_on_the_results": {"notes": ["Without the coupling, the valence edge at Γ has three levels within 184 meV. With it, the second pair of levels there lies 168 meV lower than the first, and the third 211 meV lower. The closest fit to one threefold level has a split-off energy of 58 meV. That doesn't count as a value, since unrelated levels can fit an energy so far under their spread by chance.", "Without the coupling, the conduction edge isn't a threefold level that lies clear of the other bands, so it gets no split-off energy.", "Spins at the valence edge: the band's two branches lie within 1 meV of each other. Near Γ they have no splitting that is linear in k, or one with a coefficient under 0.05 eV Å. The fit gives about 0.028, which is too small to be resolved here.", "Spins at the conduction edge: the band's two branches lie within 1 meV of each other. Near M they have no splitting that is linear in k, or one with a coefficient under 0.05 eV Å. The fit gives about 0.035, which is too small to be resolved here."]}, "run_times": {"this_property": ["r²SCAN+SOC single point with band energies (9 atoms, 72 k-points, with a search for the band edges over many further k-points): 27 s on 16 vCPUs (Intel Xeon)."]}}